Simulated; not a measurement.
{"formula": "NbW6Mo3", "space_group": "P2_1/m", "property": "Bader charges", "method": {"name": "r²SCAN, with Bader's analysis of the density", "program": "our DFT code", "known_error": "In our tests on over 100 crystals, our DFT code's and VASP's mean charges of an element differed by 0.01 e in the median, and by about 0.3 e at most, in perchlorates, where our DFT code's match a calculation with all the electrons."}, "notes": ["Sites are numbered by element in the order of the structure's list, and are given only where an element's atoms differ by 0.05 e or more.", "A Bader charge is not an oxidation state: in a salt it's usually smaller, and in an alloy it also counts how the atoms share the space.", "Our own script averages the atoms' charges, and gives any maximum of the density on a bond between two like atoms of a non-metal or metalloid to those atoms.", "Electrons between the atoms, as in an electride, count as an atom's unless the density has a maximum there.", "The values leave out spin–orbit coupling."], "structure": {"cell": {"a": 7.778, "b": 4.487, "c": 9.532, "beta": 105.85}, "sites": [["Nb", "2e", 0.0504, 0.25, 0.3989], ["W", "2e", 0.1537, 0.25, 0.7039], ["W", "2e", 0.3515, 0.25, 0.2978], ["W", "2e", 0.5505, 0.25, 0.9012], ["W", "2e", 0.745, 0.25, 0.4995], ["W", "2e", 0.8494, 0.25, 0.8018], ["W", "2e", 0.9492, 0.25, 0.0975], ["Mo", "2e", 0.2507, 0.25, 0.9995], ["Mo", "2e", 0.4512, 0.25, 0.6007], ["Mo", "2e", 0.6482, 0.25, 0.1991]], "relaxed_in": "r²SCAN", "starting_structure": "a calculated one from the Alexandria database"}, "values": {"mean_charges_e": {"Nb": 0.78, "W": -0.17, "Mo": 0.08}, "charges_of_unlike_sites_e": {"W1": -0.28, "W2": -0.13, "W3": -0.07, "W4": -0.28, "W5": -0.14, "W6": -0.11, "Mo1": 0.11, "Mo2": 0.08, "Mo3": 0.06}, "mean_basin_volumes_Å3": {"Nb": 13.6, "W": 16.9, "Mo": 15.1}}, "ground_state": {"method": "r²SCAN", "program": "our DFT code", "energy_above_hull_meV_per_atom": 19, "magnetic_order": "none"}, "run_times": {"this_property": ["Our DFT code, r²SCAN single point with Bader charges (20 atoms, 280 k-points): 51 s on 16 vCPUs (AMD EPYC)."]}}